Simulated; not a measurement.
{"formula": "Na3AgO2", "space_group": "Ibam", "property": "point defect", "of": {"defect": "Na vacancy", "site": ["Na", "8g", 0, 0.2604, 0.25]}, "method": {"name": "r²SCAN supercell at one k-point, searched from several starting structures in PBEsol, corrected for its size, and set against HSE06's band edges", "program": "VASP 6.6.1, with our DFT code for the band edges and the permittivity, and pydefect 0.10.1 for the correction"}, "notes": ["The remaining notes are on the crystal's structure and ground state.", "r²SCAN puts Cu's and Ag's filled d levels too high, so such a compound's gap is typically 0.8 to 1.5 eV too narrow, and can close."], "caution": "Some of these results are doubtful; see the notes after them.", "values": {"host_band_gap_eV": 2.28, "stable_charges": [0, -1], "further_charges_may_be_stable": true, "transition_levels": [{"charges": "0/-1", "above_valence_band_eV": null, "below_conduction_band_eV": null}], "formation_energy_with_fermi_level_at_valence_band_top_eV": {"0": null, "-1": 1.39}, "formation_energy_with_fermi_level_in_mid_gap_eV": 0.25, "growth_for_these_energies": {"favours_the_defect": "most", "chemical_potentials_from_elements_at_0_K_eV": {"Na": -1.58}, "in_equilibrium_with": ["O₂ gas at 1000 K and 1 bar", "solid NaAgO from the Materials Project"]}, "opposite_growth": {"chemical_potentials_from_elements_at_0_K_eV": {"Na": -1.17}, "in_equilibrium_with": ["elemental Ag", "solid Na₂O from the Materials Project"], "adds_to_formation_energy_eV": 0.41}}, "structure": {"cell": {"a": 5.432, "b": 10.843, "c": 5.882}, "sites": [["Na", "4a", 0, 0, 0.25], ["Na", "8g", 0, 0.2604, 0.25], ["Ag", "4d", 0.5, 0, 0], ["O", "8j", 0.2258, 0.1353, 0]], "relaxed_in": "r²SCAN", "starting_structure": "a measured one from the Crystallography Open Database"}, "ground_state": {"method": "r²SCAN", "program": "our DFT code", "energy_above_hull_meV_per_atom": 0, "magnetic_order": "none"}, "notes_on_the_results": {"notes": ["Charges from +1 to −1 were calculated, in a supercell of 60 atoms whose images lie 10.2 Å apart. There, at one mean-value k-point, away from Γ, VASP relaxed eight defect structures with PBEsol, and then, with r²SCAN, the best at each charge that the defect held. A relaxation stops, often at its first step in the second functional, once it is predicted to gain under 4 meV more in the first or 8 meV in the second, and that gain is counted. One that runs out of steps may have up to 50 meV left. The size correction (after Kumagai and Oba) uses a static permittivity of 6.8 to 7.1 by axis. Of two sites it is on the one that is lowest at a charge of −1, by 0.41 eV in PBEsol. Its other charges were started only there, and on another site its levels may differ.", "Aligned by the mean electrostatic potential, HSE06's valence-band top lies 0.53 eV below r²SCAN's, and its conduction-band bottom 0.20 eV above r²SCAN's, whose gap is 1.55 eV with the supercell's settings. Unless it is said below, a deep level stays put while those edges move, so its depth changes by that edge's shift.", "The level (0/−1) isn't settled: at a charge of 0, the search for a trapped hole found only one that has at most a quarter of its orbital on any one atom, and whose depth this method can't give. Such a carrier can still be a small polaron that one atom shares with its neighbours. By r²SCAN or r²SCAN+rVV10, with the self-interaction taken out, most that we examined had over two thirds of their orbital on seven atoms. It isn't known whether the defect can turn positive.", "At a charge of −1, its 4 nearest O (at first 2.35 to 2.38 Å away) move about 0.15 Å outwards, and its 3 nearest Na (at first 2.73 to 2.82 Å away) move by 0.2 to 0.4 Å inwards.", "These further numbers aren't settled. At a charge of 0 the search for a trapped hole found one that is bound by 0.62 eV, but only 21% of it lies on its leading atom. The distortion that traps the hole costs 0.46 eV, so that its light would peak at 1.19 eV.", "These numbers aren't settled, and are only for information. With the Fermi level at the valence-band top, the formation energy came out at 1.15 eV or less at a charge of 0. A bound isn't a run's energy, but that of the next charge with a weakly bound carrier added.", "O₂ is taken as no richer than at 1000 K and 1 bar, and all else is at 0 K. With the Fermi level less than 0.88 eV below the conduction-band bottom its energy is below zero, so it would form until it had pushed the Fermi level back.", "The remaining notes are on the crystal's structure and ground state.", "Learned potentials relaxed some other structures of this formula and put them higher, and DFT didn't calculate them, so one may still be lower."], "on_the_method": {"known_error": "This sort of defect wasn't checked systematically, but donors' levels deeper than 0.1 eV were 0.4 eV from measured ones on average, and anion vacancies' 0.6 eV; formation energies were 0.5 eV off for Schottky and Frenkel pairs, nearly all in halides, and a like calculation of neutral oxygen vacancies was 0.8 eV off."}}, "run_times": {"this_property": ["Our DFT code, r²SCAN single point (12 atoms, 72 k-points): 8 s on 4 vCPUs (AMD EPYC).", "Our DFT code, HSE06 single point with band energies (12 atoms, 75 k-points, bands at 1 k-point): 37 s on 16 vCPUs (AMD EPYC).", "Our DFT code, r²SCAN single point with band energies (12 atoms, 135 k-points, bands at 4 k-points): 12 s on 4 vCPUs (AMD EPYC).", "Our DFT code, r²SCAN DFPT Γ-point phonons, permittivity and Born charges with their ground state (12 atoms, 96 k-points, further k-points of its own for the field's response): 38 s on 16 vCPUs (AMD EPYC).", "pydefect, finite-size charge corrections, 12 runs: 1 to 3 s each on 4 vCPUs (AMD EPYC), summing to 27 s.", "Its runs, timed or not, include those on the perfect crystal, and any on an element, but not those behind its hull of competing phases."]}}